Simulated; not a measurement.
{"formula": "Bi2Si2O7", "space_group": "C2/m", "property": "point defect", "of": {"defect": "Al on Si's site"}, "method": {"name": "HSE06 supercell at one k-point, with the atoms held where r²SCAN left them after a search in PBEsol, and corrected for its size", "program": "VASP 6.6.1, with our DFT code for the band gap and the permittivities, and pydefect 0.10.1 for the correction"}, "notes": ["Charges from +1 to −1 were calculated, in a supercell of 88 atoms whose images lie 10.8 Å apart. There, at one mean-value k-point, away from Γ, VASP relaxed nine defect structures with PBEsol, and then, with r²SCAN, the best at each charge that the defect held. A relaxation stops, often at its first step in the second functional, once it is predicted to gain under 4 meV more in the first or 8 meV in the second, and that gain is counted. One that runs out of steps may have up to 50 meV left. The size correction (after Kumagai and Oba) uses a static permittivity of 11 to 26 by axis.", "Only the nearest neighbours are listed, so longer bonds may be left out.", "In such a compound of Bi, HSE06's gap may be too wide as well as too narrow, and the levels' depths err with it.", "The remaining notes are on the crystal's structure and ground state.", "With spin–orbit coupling a gap in r²SCAN is usually too narrow, so it needn't be nearer the real one than the gap without."], "caution": "Some of these results are doubtful; see the notes after them.", "values": {"host_band_gap_eV": 3.48, "stable_charges": [0, -1], "further_charges_may_be_stable": true, "transition_levels": [{"charges": "0/-1", "above_valence_band_eV": null, "below_conduction_band_eV": null}]}, "structure": {"cell": {"a": 7.093, "b": 9.271, "c": 4.714, "beta": 99.98}, "sites": [["Bi", "4g", 0, 0.306, 0], ["Si", "4i", 0.2185, 0, 0.4285], ["O", "2c", 0, 0, 0.5], ["O", "4i", 0.3692, 0, 0.7355], ["O", "8j", 0.2503, 0.1455, 0.251]], "relaxed_in": "r²SCAN", "starting_structure": "a calculated one, made by putting other elements into a structure from the Materials Project or the Crystallography Open Database and relaxing it with the learned potential PET-OMat"}, "ground_state": {"method": "r²SCAN", "program": "our DFT code", "energy_above_hull_meV_per_atom": 53, "magnetic_order": "none"}, "notes_on_the_results": {"notes": ["VASP then ran HSE06 on three of the defect's structures and on the perfect cell, with the atoms held. Those are the states that were stable in r²SCAN or might become so, and the hybrid hasn't tested any other charge. The valence-band top is the perfect cell's highest level, moved by r²SCAN's step from its k-point to the true top, and the gap of 3.5 eV is HSE06's by our DFT code. These values leave out spin–orbit coupling, which narrows the ground state's gap by 0.46 eV.", "As the Fermi level rises through the gap, the defect's charge goes from 0 to −1. (0/−1) isn't settled: at a charge of 0, the search for a trapped hole found only one that has at most a quarter of its orbital on any one atom, and whose depth this method can't give. Such a carrier can still be a small polaron that one atom shares with its neighbours. By r²SCAN or r²SCAN+rVV10, with the self-interaction taken out, most that we examined had over two thirds of their orbital on seven atoms. It isn't known whether the defect can turn positive.", "Counting from the valence-band top, the study from r²SCAN's energies, in the same gap, has (0/−1) not settled.", "At a charge of −1, it has 4 O at 1.76 Å, where Si had 4 O at 1.63 Å.", "In HSE06 some of the charge is in a band at a charge of 0, so that state is left out.", "At a charge of +1, HSE06 leaves a force of 0.8 eV/Å, net of any in the perfect cell, on an atom of a localised state that misses being stable by 0.29 eV, so that state might gain up to some tenths of an eV by relaxing.", "These further numbers aren't settled. A state at a charge of 0 isn't counted, since some of the charge is in a band. If it is counted, then by HSE06's own states, at +1, 0 and −1, (0/−1) lies 0.11 eV above the valence-band top. The energy of a hole in a wide orbital depends on the cell. At its one k-point, the perfect crystal's highest filled level lies 0.20 eV below the valence-band top, and the hole gains up to 0.11 eV by exchange with itself.", "The remaining notes are on the crystal's structure and ground state.", "Without spin–orbit coupling, a wide gap in r²SCAN of an oxide of Bi is typically within about 10% of the measured edge of absorption."], "on_the_method": {"known_error": "Only two deep acceptors' levels were checked, which were 0.06 and 0.13 eV deeper than measured."}}, "run_times": {"this_property": ["Our DFT code, r²SCAN single point (11 atoms, 75 k-points): 6 s on 4 vCPUs (Intel Xeon 6975P-C).", "Our DFT code, HSE06 single point with band energies (11 atoms, 75 k-points, bands at 2 k-points): 27 s on 16 vCPUs (AMD EPYC).", "Our DFT code, r²SCAN single point with band energies (11 atoms, 128 k-points, bands at 4 k-points): 7 s on 4 vCPUs (Intel Xeon 6975P-C).", "Our DFT code, r²SCAN DFPT Γ-point phonons, permittivity and Born charges with their ground state (11 atoms, 96 k-points, further k-points of its own for the field's response): 25 s on 16 vCPUs (AMD EPYC).", "pydefect, finite-size charge corrections, 16 runs: 2 to 4 s each on 4 vCPUs, summing to 42 s.", "Its runs, timed or not, include those on the perfect crystal, and the semilocal search for the defect's structures."]}}